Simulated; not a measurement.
{"formula": "Sr4GeN4", "space_group": "P2_1/c", "property": "refractive index and optical absorption", "method": {"name": "r²SCAN by independent particles, moved to HSE06's gap, without excitons, local fields, phonons or spin–orbit coupling", "program": "dft", "known_error": "In our tests on 54 crystals with direct gaps over 1.2 eV, it missed the refractive index measured below the gap by 3% on average, while Abbe numbers were about a quarter too high, and absorption near the edge was often only half the measured."}, "notes": ["The onsets share the error of HSE06's gap. In our tests on 150 semiconductors to which it gave 1 to 4 eV, HSE06 missed the measured gap by 0.3 eV on average, and was up to about 1 eV too narrow in ionic ones.", "The remaining notes are on the crystal's structure and ground state.", "The gap in r²SCAN is typically 20 to 30% too narrow, by our tests."], "caution": "Some of these results are doubtful; see the notes after them.", "structure": {"cell": {"a": 9.773, "b": 6.408, "c": 11.683, "beta": 115.85}, "sites": [["Sr", "4e", 0.044, 0.081, 0.3753], ["Sr", "4e", 0.1548, 0.0792, 0.151], ["Sr", "4e", 0.3547, 0.6489, 0.2291], ["Sr", "4e", 0.4198, 0.2445, 0.4568], ["Ge", "4e", 0.2314, 0.6468, 0.4483], ["N", "4e", 0.0934, 0.7469, 0.511], ["N", "4e", 0.1644, 0.0708, 0.824], ["N", "4e", 0.2987, 0.6211, 0.884], ["N", "4e", 0.3979, 0.5299, 0.6047]], "relaxed_in": "r²SCAN", "starting_structure": "a calculated one from the Open Quantum Materials Database"}, "values": {"refractive_index_at_long_wavelengths": 2.36, "electronic_permittivity": 5.56, "refractive_index_at_589_nm": 2.67, "refractive_index_at_589_nm_by_polarisation": {"nearly perpendicular to the bc plane": 2.61, "along b": 2.65, "at 3° from c": 2.76}, "birefringence_at_long_wavelengths": 0.111, "birefringence_at_589_nm": 0.151, "abbe_number": null, "onset_of_direct_absorption_at_1_per_μm_eV": 2.03, "onset_above_band_gap_eV": 0.21, "onset_of_direct_absorption_at_10_per_μm_eV": 2.76, "direct_absorption_at_589_nm_per_μm": 2.1, "efficiency_of_an_ideal_solar_cell_0.5_μm_thick_by_direct_absorption_percent": 20.4}, "ground_state": {"method": "r²SCAN", "program": "dft", "energy_above_hull_meV_per_atom": 0, "magnetic_order": "none"}, "notes_on_the_results": {"notes": ["Every transition is moved up by 0.58 eV, which makes the least direct gap 1.84 eV, as in HSE06. The band gap in HSE06 is 1.82 eV, and without phonons nothing is absorbed between the two.", "The transition across r²SCAN's least direct gap, at Γ, is weak: its Kane energy 2|p|²/m is 0.23 eV, as a mean over polarisations. That is summed over the 2 transitions within about 0.03 eV of the lowest. The first transition at that point whose mean Kane energy is 1 eV or more lies 0.22 eV higher.", "Some polarisation reaches 1 per μm at 1.98 eV, and at 2.06 eV all of them do, a spread of 0.08 eV. The first polarisation lies at 37° from c and the last at 11° from a, 90° apart.", "Up to 9 eV, the mean ε₂, smoothed by 0.1 eV, has a peak of 5.2 at 6.5 eV.", "Light of 589 nm lies above the direct gap, so the index there is the real part of a complex one, which we haven't tested and which can change fast with the wavelength. The mean index rises by 0.1523 from 656 to 486 nm, for an Abbe number of 11.0, which doesn't count, since the crystal absorbs at or near those wavelengths.", "Sunlight (AM1.5G) offers 19.2 mA/cm² above the band gap of 1.82 eV, of which a film 500 nm thick on a mirror, with no reflection at its front, absorbs 14.7. With only the radiative loss of a perfect absorber with that gap, a film's efficiency would be 20.4%.", "The remaining notes are on the crystal's structure and ground state.", "Learned potentials relaxed some other structures of this formula and put them higher, and DFT didn't calculate them, so one may still be lower."]}, "run_times": {"this_property": ["HSE06 single point with band energies (36 atoms, 24 k-points, bands at 4 k-points): 43 s on 32 vCPUs (AMD EPYC).", "r²SCAN single point with independent-particle optics (36 atoms, 36 k-points, 18-point k-mesh for the optics, 357 bands, k·p interpolation between the k-points): 63 s on 16 vCPUs (AMD EPYC).", "r²SCAN single point with independent-particle optics (36 atoms, 36 k-points, 1 k-point for the optics, 129 empty bands): 44 s on 16 vCPUs (AMD EPYC).", "Together these used 51 vCPU-minutes."]}}